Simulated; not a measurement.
{"formula": "Mn4Rh5Zn", "space_group": "P4/mmm", "property": "magnetic ground state among collinear orders", "method": {"name": "r²SCAN", "program": "dft", "known_error": "On metals of V to Ni other than oxides and halides in our tests, it told rightly whether a magnet has a net moment or is an antiferromagnet in 82 of 96, made strong magnets' net moments 14% too large on average, and gave moments to 13 of 22 that have no magnetic order. Its competing phases and elements may have used any of our builds. Put on one zero, their energies agreed within 0.13 meV per atom in nine of ten, but about one magnetic run in fifty ended in another state."}, "notes": ["The moments are spins alone, and a site's is that within a sphere whose radius is about 0.4 of its atom's shortest bond.", "A label such as Mn1 counts that element's sites, in the structure's order.", "Plain r²SCAN's moments in the antiferromagnetic metals that we tested were about right where the measured ones are large, but 1 to 2 μB too high where those are about 2 μB or less. Plain r²SCAN also gives moments, small or large, to many metals that have no magnetic order.", "r²SCAN's large moments on Mn made several metals' volumes over 5% too large in our tests."], "caution": "Some of these results are doubtful; see the notes after them.", "values": {"magnetic_order": "antiferromagnetic", "kind_of_order_is_decided_in_this_method": true, "net_moment_μB_per_formula_unit": 0.0, "site_moments_μB": {"Mn1": [3.69, -3.69], "Mn2": [3.73, -3.73], "Rh1": [0.48, -0.48], "Rh2": [0.46, -0.46], "Rh3": [0.25, -0.25]}, "list_of_orders": [{"order": "the ground state's order (spins opposed in none of the Mn1–Mn2 pairs at 3.01 Å, none of the Mn1–Mn1 pairs at 3.03 Å and all of the Mn2–Mn2 pairs at 5.92 Å)", "energy_meV_per_magnetic_atom": -32}, {"order": "spins opposed in none of the Mn1–Mn2 pairs at 3.01 Å, 1/5 of the Mn1–Mn1 pairs at 3.03 Å and all of the Mn2–Mn2 pairs at 5.92 Å", "energy_meV_per_magnetic_atom": -7.7}, {"order": "parallel spins", "energy_meV_per_magnetic_atom": 0}, {"order": "spins opposed in all of the Mn1–Mn2 pairs at 3.01 Å, 3/5 of the Mn1–Mn1 pairs at 3.03 Å and all of the Mn2–Mn2 pairs at 5.92 Å", "energy_meV_per_magnetic_atom": 21}]}, "structure": {"cell": {"a": 3.028, "c": 14.973}, "sites": [["Mn", "2g", 0, 0, 0.1009], ["Mn", "2g", 0, 0, 0.3022], ["Rh", "1c", 0.5, 0.5, 0], ["Rh", "2h", 0.5, 0.5, 0.2008], ["Rh", "2h", 0.5, 0.5, 0.4015], ["Zn", "1b", 0, 0, 0.5]], "relaxed_in": "r²SCAN", "starting_structure": "a calculated one from the Alexandria database"}, "ground_state": {"method": "r²SCAN", "program": "dft", "energy_above_hull_meV_per_atom": 3}, "notes_on_the_results": {"notes": ["By their coarse meshes of k-points, the list's energies can be several meV off.", "Spins are parallel out to 5.24 Å, and opposed in all of the Mn2–Mn2 pairs at 5.92 Å and in none of the Mn1–Mn2 pairs at 6.03 Å.", "This is the lowest state found from 27 collinear starts. The list's distances and energies, per Mn, are from rougher runs with fewer k-points, on the structure relaxed from parallel spins. With the full k-points, and relaxed only where that promised a gain, this state lies 29 meV per Mn below parallel spins. Relaxing this order promised next to no gain, so its structure is the one to which the parallel start relaxed. The list leaves out further states, from +0.5 up."]}}